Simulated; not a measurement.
{"formula": "SrCaRh2Si2", "space_group": "P4mm", "property": "Bader charges", "method": {"name": "r²SCAN, with Bader's analysis of the density", "program": "our DFT code", "known_error": "In our tests on over 100 crystals, our DFT code's and VASP's mean charges of an element differed by 0.01 e in the median, and by about 0.3 e at most, in perchlorates, where our DFT code's match a calculation with all the electrons."}, "notes": ["A Bader charge is not an oxidation state: in a salt it's usually smaller, and in an alloy it also counts how the atoms share the space.", "Our own script averages the atoms' charges, and gives any maximum of the density on a bond between two like atoms of a non-metal or metalloid to those atoms.", "Electrons between the atoms, as in an electride, count as an atom's unless the density has a maximum there."], "values": {"mean_charges_e": {"Sr": 1.25, "Ca": 1.29, "Rh": -1.04, "Si": -0.23}, "mean_basin_volumes_Å3": {"Sr": 23.3, "Ca": 17.5, "Rh": 19.8, "Si": 26.6}}, "structure": {"cell": {"a": 4.074, "c": 8.057}, "sites": [["Sr", "1a", 0, 0, 0], ["Ca", "1b", 0.5, 0.5, 0.3701], ["Rh", "2c", 0.5, 0, 0.6657], ["Si", "1a", 0, 0, 0.5096], ["Si", "1b", 0.5, 0.5, 0.8187]], "relaxed_in": "r²SCAN", "starting_structure": "a calculated one from the Open Quantum Materials Database"}, "ground_state": {"method": "r²SCAN", "program": "our DFT code", "energy_above_hull_meV_per_atom": 19, "magnetic_order": "none"}, "run_times": {"this_property": ["Our DFT code, r²SCAN single point with Bader charges (6 atoms, 648 k-points): 24 s on 4 vCPUs (AMD EPYC)."]}}